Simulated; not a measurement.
{"formula": "La6NiTe2", "space_group": "P-62m", "property": "magnetic ground state among collinear orders", "method": {"name": "r²SCAN+rVV10", "program": "dft", "known_error": "On metals with no moment on V to Ni or in an f shell in our tests, it told rightly whether a magnet has a net moment or is an antiferromagnet in 4 of 7, gave moments to 7 of 18 that have no magnetic order, and made weak magnets' moments several times too large. Its competing phases and elements may have used any of our builds. Put on one zero, their energies agreed within 0.13 meV per atom in nine of ten, but about one magnetic run in fifty ended in another state."}, "notes": ["The moments are spins alone, and a site's is that within a sphere whose radius is about 0.4 of its atom's shortest bond.", "A label such as La1 counts that element's sites, in the structure's order.", "The values with spin–orbit coupling rest on a further run, with no atom moved and the spins started along c. All the others leave it out."], "caution": "Some of these results are doubtful; see the notes after them.", "structure": {"cell": {"a": 8.797, "c": 4.06}, "sites": [["La", "3f", 0.4205, 0, 0], ["La", "3g", 0.7631, 0, 0.5], ["Ni", "1a", 0, 0, 0], ["Te", "2d", "1/3", "2/3", 0.5]], "relaxed_in": "r²SCAN+rVV10", "starting_structure": "a calculated one from the Alexandria database"}, "values": {"magnetic_order": "ferromagnetic", "kind_of_order_is_decided_in_this_method": true, "net_moment_μB_per_formula_unit": 0.67, "magnetisation_T": 0.029, "site_moments_μB": {"La1": [0.11, -0.08], "La2": [0.14, -0.03]}, "spin_polarisation_at_fermi_level_percent": -3, "with_spin_orbit": {"sizes_of_spin_moments_μB": {"La": {"from": 0.04, "to": 0.15}}, "net_spin_moment_μB_per_formula_unit": 0.43}, "without_it_on_the_same_k_points": {"sizes_of_spin_moments_μB": {"La": {"from": 0.04, "to": 0.15}}, "net_spin_moment_μB_per_formula_unit": 0.45}, "list_of_orders": [{"order": "weak moments", "energy_meV_per_magnetic_atom": -8.6}, {"order": "parallel spins", "energy_meV_per_magnetic_atom": -3.8}, {"order": "no moments", "energy_meV_per_magnetic_atom": 0}]}, "ground_state": {"method": "r²SCAN+rVV10", "program": "dft", "energy_above_hull_meV_per_atom": 16}, "notes_on_the_results": {"notes": ["By their coarse meshes of k-points, the list's energies can be several meV off.", "The polarisation is averaged over about 0.1 eV, and is negative since it favours the minority spin.", "The pairs that Te bridges at over 140° are La–Te–La at 6.40 Å (142°), all parallel. DFT often gives a metal weak moments that the real one lacks, so this one's may not be real.", "This is the lowest state found from eight collinear starts. The list's distances and energies, per magnetic atom, are from rougher runs with fewer k-points, on the structure relaxed from parallel spins. With the two compared states relaxed and with the full k-points, the best other state, which has no moments, lies 7.1 meV per magnetic atom higher. The atoms that count as magnetic here are 2/3 of the La.", "In its magnetic order, a distortion shifts atoms by up to 0.03 Å, which is averaged out in the structure that is given.", "Its states at the Fermi level have no value with spin–orbit coupling, since the ground state and the further runs with it and without it don't all have the same net moment, which may or may not be the coupling's doing."]}}